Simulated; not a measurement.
{"formula": "La2RhPd3In2", "space_group": "P3m1", "property": "electric field gradients and quadrupole couplings", "method": {"name": "r²SCAN", "program": "our DFT code", "known_error": "In our tests on 74 crystals, 83 quadrupole couplings of various elements lay typically 10% from the measured ones, and within 25% four times in five, though small ones can be far off."}, "notes": ["The gradients are for atoms at rest. Vzz is the tensor's principal value of largest size. A coupling is the size of eQVzz/h, for the isotope's tabulated quadrupole moment Q (Stone, IAEA, INDC(NDS)-0833, 2021). A site's number counts its element's sites in the structure's order.", "Spin–orbit coupling is left out, which can move the gradients at and beside In. In our tests it moved some heavy elements' by next to nothing, and Bi's in Bi₂Se₃ by over half."], "caution": "Some of these results are doubtful; see the notes after them.", "structure": {"cell": {"a": 4.629, "c": 9.415}, "sites": [["La", "1a", 0, 0, 0], ["La", "1b", "1/3", "2/3", 0.4885], ["Rh", "1a", 0, 0, 0.3167], ["Pd", "1a", 0, 0, 0.672], ["Pd", "1b", "1/3", "2/3", 0.1648], ["Pd", "1b", "1/3", "2/3", 0.8218], ["In", "1c", "2/3", "1/3", 0.2531], ["In", "1c", "2/3", "1/3", 0.7461]], "relaxed_in": "r²SCAN", "starting_structure": "a calculated one from the Open Quantum Materials Database"}, "values": {"sites": {"La1": {"Vzz_1e21_V_per_m2": -7.95, "asymmetry": 0.0, "isotope": "139La", "quadrupole_coupling_size_MHz": 39.6, "highest_NQR_line_MHz": 8.48}, "La2": {"Vzz_1e21_V_per_m2": -8.34, "asymmetry": 0.0, "isotope": "139La", "quadrupole_coupling_size_MHz": 41.5, "highest_NQR_line_MHz": 8.9}, "Rh": {"Vzz_1e21_V_per_m2": 3.1, "asymmetry": 0.0}, "Pd1": {"Vzz_1e21_V_per_m2": 3.86, "asymmetry": 0.0, "isotope": "105Pd", "quadrupole_coupling_size_MHz": 61.5, "highest_NQR_line_MHz": 18.5}, "Pd2": {"Vzz_1e21_V_per_m2": 2.8, "asymmetry": 0.0, "isotope": "105Pd", "quadrupole_coupling_size_MHz": 44.7, "highest_NQR_line_MHz": 13.4}, "Pd3": {"Vzz_1e21_V_per_m2": 3.11, "asymmetry": 0.0, "isotope": "105Pd", "quadrupole_coupling_size_MHz": 49.6, "highest_NQR_line_MHz": 14.9}, "In1": {"Vzz_1e21_V_per_m2": 16.4, "asymmetry": 0.0, "Vzz_axis": "along c", "isotope": "115In", "quadrupole_coupling_size_MHz": 307, "highest_NQR_line_MHz": 51.1}, "In2": {"Vzz_1e21_V_per_m2": 20.1, "asymmetry": 0.0, "Vzz_axis": "along c", "isotope": "115In", "quadrupole_coupling_size_MHz": 375, "highest_NQR_line_MHz": 62.5}}}, "ground_state": {"method": "r²SCAN", "program": "our DFT code", "energy_above_hull_meV_per_atom": 12, "magnetic_order": "none"}, "notes_on_the_results": {"notes": ["By Löwdin's projections, In1's p orbital along the axis of Vzz holds 0.62 electrons, and the two across it 0.76 each on average; In2's p orbital along the axis of Vzz holds 0.57 electrons, and the two across it 0.80 each on average. These counts move charge from anions to cations, so they compare only between sites with like neighbours, and to about 0.03 electron. In our tests such counts followed large changes of a gradient, but not always those of about 10%.", "The gradient at Pd1, Pd2 and Pd3 is what is left of large parts that cancel. In our repeats of gradients over 0.3 × 10²¹ V/m² that passed our other checks, our DFT code's and VASP's sizes differed by over a quarter at 3 of 36 sites of Pd and 12 of 55 of Pt.", "At La1, La2, Rh, Pd1, Pd2 and Pd3, a coarser mesh of k-points may change the gradient by up to a quarter, or by 0.04 × 10²¹ V/m² where it is small."]}, "run_times": {"this_property": ["Our DFT code, r²SCAN single point with electric field gradients, 2 runs (8 atoms): 21 s (1,344 k-points) and 30 s (2,700 k-points) on 16 vCPUs (AMD EPYC).", "Our DFT code, r²SCAN single point (8 atoms, 576 k-points): 47 s on 4 vCPUs (AMD EPYC).", "Together these used 17 vCPU-minutes."]}}